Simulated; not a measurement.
{"formula": "BaLa2PtO5", "space_group": "P4/mbm", "property": "refractive index and optical absorption", "method": {"name": "r²SCAN by independent particles, moved to HSE06's gap, without excitons, local fields, phonons or spin–orbit coupling", "program": "dft", "known_error": "In our tests on 54 crystals with direct gaps over 1.2 eV, it missed the refractive index measured below the gap by 3% on average, while Abbe numbers were about a quarter too high, and absorption near the edge was often only half the measured."}, "notes": ["If p, d or f levels of Pt form a band edge, spin–orbit coupling mixes them, which can brighten a weak or forbidden transition, though not one that parity forbids, and can shrink the spread between polarisations. r²SCAN misplaces the f levels of La, so the transitions from or to them are unreliable.", "If this gap lies between the filled and the empty d levels of Pt, excitations within that shell can absorb light far below it.", "The onsets share the error of HSE06's gap. We have no test on such crystals, and in our tests on nine compounds of Pd, Pt or Ir without moments, none an oxide, fluoride or chloride, HSE06 missed the measured gap by 0.3 eV on average, either way.", "The remaining notes are on the crystal's structure and ground state.", "In our tests on compounds of Rh, Ir, Pd, Pt or Au with oxygen or a halogen, the gap in r²SCAN was typically 30 to 50% narrower than HSE06's, which may itself be too wide.", "With spin–orbit coupling a gap in r²SCAN is usually too narrow, so it needn't be nearer the real one than the gap without."], "caution": "Some of these results are doubtful; see the notes after them.", "values": {"refractive_index_at_long_wavelengths": 2.23, "electronic_permittivity": 4.96, "refractive_index_at_589_nm": 2.3, "refractive_index_at_589_nm_by_polarisation": {"across c": 2.28, "along c": 2.32}, "birefringence_at_long_wavelengths": 0.03, "birefringence_at_589_nm": 0.036, "abbe_number": 24, "onset_of_direct_absorption_at_1_per_μm_eV": 4.0, "onset_above_band_gap_eV": 0.33, "onset_of_direct_absorption_at_10_per_μm_eV": 4.13, "direct_absorption_at_589_nm_per_μm": 0, "efficiency_of_an_ideal_solar_cell_0.5_μm_thick_by_direct_absorption_percent": 0.0}, "structure": {"cell": {"a": 6.908, "c": 5.945}, "sites": [["Ba", "2a", 0, 0, 0], ["La", "4h", 0.1753, 0.6753, 0.5], ["Pt", "2d", 0, 0.5, 0], ["O", "2b", 0, 0, 0.5], ["O", "8k", 0.3586, 0.8586, 0.2465]], "relaxed_in": "r²SCAN", "starting_structure": "a measured one from the Crystallography Open Database"}, "ground_state": {"method": "r²SCAN", "program": "dft", "energy_above_hull_meV_per_atom": 0, "magnetic_order": "none"}, "notes_on_the_results": {"notes": ["Every transition is moved up by 0.93 eV, which makes the least direct gap 3.97 eV, as in HSE06. The band gap in HSE06 is 3.66 eV, and without phonons nothing is absorbed between the two.", "The transition across r²SCAN's least direct gap, at M, is weak: its Kane energy 2|p|²/m is 0.70 eV, as a mean over polarisations (0.00 across c and 2.1 along c). Several states lie at each end, and the Kane energy is summed over those at one end. The first transition at that point whose mean Kane energy is 1 eV or more lies 0.15 eV higher.", "Some polarisation reaches 1 per μm at 3.97 eV, and at 4.07 eV all of them do, a spread of 0.10 eV. By axis, it is first reached at 4.07 eV across c and 3.97 eV along c.", "Up to 11 eV, the mean ε₂, smoothed, has peaks of 2.7 at 4.8 eV, 4.8 at 5.8 eV, 6.8 at 8.0 eV and 6.0 at 9.0 eV.", "Spin–orbit coupling, which is left out, narrows the least direct gap by 0.27 eV, and may move the onsets by as much."]}, "run_times": {"this_property": ["HSE06 single point with band energies (18 atoms, 36 k-points, bands at 4 k-points): 2.1 min on 16 vCPUs (AMD EPYC).", "r²SCAN single point with independent-particle optics, 2 runs (18 atoms, 54 k-points): 17 s (1 k-point for the optics, 98 empty bands) and 6.4 min (127 empty bands) on 4 vCPUs (AMD EPYC).", "Together these used 61 vCPU-minutes."]}}